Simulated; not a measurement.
{"formula": "Mg3In13", "space_group": "P4/mmm", "property": "optical response and colour of a metal", "method": {"name": "r²SCAN", "program": "dft", "known_error": "In our tests on 21 metals, its reflectance near 633 nm missed the measured one by 4 percentage points in the median, but by 19 to 28 in copper, TiN and AuAl₂, and in an earlier test by 38 in VN."}, "notes": ["The spectrum is that of independent particles, without local fields or spin–orbit coupling. The free electrons' damping isn't calculated, but taken as 0.1 eV. The transitions between bands are smeared by 0.1 eV, and their lifetimes, which would smooth peaks and dips, are left out.", "A reflectance is a flat surface's at normal incidence, and the colour is that of its mirror reflection in daylight. They and ε are means over polarisations. The film is free-standing and has that mean ε, and the sunlight is AM1.5G. The sphere is far smaller than the wavelength, and a value for a range is a mean over photon energy.", "The lowest plasmon is taken as the first energy at which ε₁ rises through zero with an ε₂ under 2, or under 5 if that zero is sharp. The strongest peak of energy loss can lie far higher. Over 8 eV ε₁ often grazes zero, so the plasmon can be many eV wide, and another zero could have counted. Its energy hasn't been tested against measurement."], "values": {"unscreened_plasma_energy_of_free_electrons_eV": 7.53, "least_unscreened_plasma_energy_over_polarisations_eV": 6.94, "polarisation_of_plasmon_and_onset": "across c", "lowest_plasmon_eV": 11.24, "interband_onset_eV": null, "reflectance_percent": {"450 nm": 90, "550 nm": 91, "633 nm": 92, "650 nm": 92}, "permittivity_at_633_nm": {"ε1": -43, "ε2": 13}, "interband_ε2": {"0.5 eV": 202, "0.75 eV": 143, "1 eV": 104, "1.25 eV": 57, "1.5 eV": 30, "2 eV": 12, "3 eV": 4.1, "5 eV": 0.9}, "plasmonic_quality_−ε1/ε2_at_633_nm": 3.3, "colour_CIELAB": {"L*": 97, "a*": 0, "b*": 1, "C*": 1}, "sunlight_absorbed_by_an_opaque_piece_percent": 9, "daylight_through_a_10_nm_film_percent": 15, "width_of_hyperbolic_range_eV": 0.0, "absorption_of_a_small_sphere_in_water_um2_per_um3": {"400 to 700 nm": 3.4, "700 to 1350 nm": 0.78}, "mean_interband_ε2_from_800_to_2500_nm": 100}, "structure": {"cell": {"a": 4.598, "c": 18.764}, "sites": [["Mg", "1a", 0, 0, 0], ["Mg", "2g", 0, 0, 0.2447], ["In", "1b", 0, 0, 0.5], ["In", "1c", 0.5, 0.5, 0], ["In", "1d", 0.5, 0.5, 0.5], ["In", "2h", 0.5, 0.5, 0.2449], ["In", "4i", 0, 0.5, 0.1224], ["In", "4i", 0, 0.5, 0.368]], "relaxed_in": "r²SCAN", "starting_structure": "a guess, made by putting other elements into another crystal's structure, and relaxing or resizing it with learned potentials"}, "ground_state": {"method": "r²SCAN", "program": "dft", "energy_above_hull_meV_per_atom": 20, "magnetic_order": "none"}, "notes_on_the_results": {"notes": ["The free electrons' plasma energy is 7.53 eV (7.8 across c and 6.9 along c). The plasmon is given for light polarised across c, where the crystal conducts best. With the transitions between bands, the lowest plasmon lies at 11.24 eV, where that polarisation's ε₁ rises through zero and ε₂, with the free electrons' part, is 0.07.", "For light polarised across c, the ε₂ of the transitions between bands is already over 1 at 0.3 eV, the lowest energy that is looked at, so no onset is given. A clear window, in which it stays under 1 just above the plasmon, is looked for only where the plasmon lies under 5 eV.", "The absorption of a small sphere of it in water has no strong, clear peak between 0.5 and 5 eV, but rises to 76 μm² per μm³ by 5 eV. The sphere's plasmon needs ε₁ near −3.5 and a small ε₂."]}, "run_times": {"this_property": ["r²SCAN single point with independent-particle optics (16 atoms, 196 k-points, 98-point k-mesh for the optics, 214 bands, k·p interpolation between the k-points): 4.2 min on 4 vCPUs (AMD EPYC)."]}}